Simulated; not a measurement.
{"title": "On bare β-Ga₂O₃(010), one Ga atom takes 1 CF₃COO", "sort": "removal by an acid", "process": "A model of a step in thermal atomic layer etching. Materials and reagents are varied systematically, so this pair needn't be a known or workable etch.", "surface": "bare β-Ga₂O₃(010). The reacting atom is one of the top Ga atoms, chosen for its low coordination. It starts with 3 O as neighbours.", "notation": "Each energy is that of its equation's right side less the left, so it's negative where energy is released. What isn't in square brackets is a gas.", "series": [{"series": "On oxides, a metal atom takes 1 CF₃COO", "what_changes": "the surface", "here": "bare β-Ga₂O₃(010)"}, {"series": "On bare β-Ga₂O₃(010), one Ga atom takes 1 of an anionic ligand", "what_changes": "the ligand", "here": "CF₃COO"}, {"series": "On bare β-Ga₂O₃(010), one Ga atom takes one CF₃COO after another", "what_changes": "their number", "here": 1}], "method": {"slab": "The slab was cut from the bulk crystal, with 6 planes, of which the lowest 2 are held. Its back is bare and relaxed. For this record DFT relaxed all but the 40 held atoms of the slab's 120 (Ga₄₈O₇₂), in a periodic cell of 11.59 by 12.21 Å at 104° (1.37 nm²) that is 27.5 Å high.", "dft": "Plane-wave PAW DFT in our DFT code, with a cutoff of 570 eV (around which the plane waves fade out), the Γ point alone, Gaussian smearing of 0.02 eV and a dipole correction. Each gas is one molecule in a box, at the same cutoff. Structures were converged on r²SCAN+rVV10's own forces, to 0.03 eV/Å unless a doubt says otherwise, by our optimiser, in which a learned potential only chooses the next point. Each energy is then a single point with a search for lower electronic states, magnetic ones included. The values in HSE06-D3(BJ), rev-vdW-DF2, RPBE and ωB97M-V are such single points on r²SCAN+rVV10's structures, and not those methods' own minima or saddles. RPBE has no dispersion term, so can put a state that dispersion binds, as it does a large adsorbed molecule, far too high.", "search": "Each changed surface was searched with the potential PET-MAD-S 1.6, learned from r²SCAN without spin, with D3(BJ) added, in 480 relaxations from random starts, short hot dynamics, ligands placed anew, hops of anions and hops of protons. Only forms in which every ligand is whole and bonded to the reacting atom, and no other metal atom has moved by over 1.6 Å, were counted. Those counts include a deeper search, from new starts and with more moves of anions, for the surface with 1 CF₃COO on its Ga atom and 1 H on its O atoms. Molecules' shapes and spins were searched with the learned potential OrbMol-v2. DFT relaxed the lowest one or few of each, and its own lowest is given. A lower form may exist."}, "known_errors": ["This sort missed our check against whether acetylacetone etches oxide powders continuously, a little or not at all, which tests only an order. Over 9 cases, the energy of an atom's whole removal from one flat face in r²SCAN+rVV10 put 7 of 20 like pairs (35%) in the measured order, where the mark was 75% and chance gives 50%. So these energies alone don't tell which oxides an acid etches. No other acid was tested. Split afterwards, 4 of 6 pairs of one valence were right, but only 3 of the other 14. The likely reason is that these energies lack the entropy of the gas that is used up, and so favour a metal that takes more ligands.", "A search with twice the effort and another seed led DFT to a form of one of the changed surfaces over 0.1 eV lower in 11 of 46 repeated cases (by up to 1.33 eV). Those repeats were made without any deeper search. On halides, slabs with 1.5 to 2.1 times the atoms changed 12 cases' energies by 0.076 eV on average (2.1% of their mean size), and by at most 0.22. VASP, on the same structures and where it found the same total moments, changed 26 cases' energies by 0.035 eV on average (1.3% of their mean size), and by at most 0.18. A finer k-mesh changed 24 cases' energies by 0.007 eV on average (0.2% of their mean size), and by at most 0.08.", "With two or more ligands on the atom, one search alone can miss a far lower form. ", "Molecules and crystals passed our check of the changes between like cases, against measured or tabulated enthalpies, which include the vibrations that these energies lack. r²SCAN+rVV10's mean errors, with their shares of the enthalpies' mean size, were 0.17 eV (5%) for 19 sublimations of halides, 0.10 eV (9%) for 13 gaseous dimers and adducts, 0.31 eV (33%) for 9 gas reactions that each exchange two to four F for Cl (half of it from InF₃ alone) and 0.33 eV (35%) for 4 reactions that form gaseous acetylacetonates. In the first two groups its values mostly lie above the enthalpies. On r²SCAN+rVV10's structures the four shares were 4, 8, 50 and 52% in HSE06-D3(BJ); 11, 10, 39 and 46% in rev-vdW-DF2; 43, 42, 41 and 53% in RPBE; 4, 5, 35 and 24% in ωB97M-V.", "Energies are electronic ones, extrapolated to no smearing, with no zero-point, thermal or entropy terms and no spin–orbit coupling. They hold for this slab and coverage, and the slab's size wasn't varied for this case.", "These are differences between minima. No barrier was calculated, nor any decomposition of the ligands, and each gas is the one written molecule, though some would condense or form larger ones."], "values": [{"quantity": "energy to take up the last ligand from its acid", "definition": "[the starting surface] + CF₃COOH → [the surface with 1 CF₃COO on its Ga atom and 1 H on its O atoms]", "eV": {"r²SCAN+rVV10": -3.57, "HSE06-D3(BJ)": -3.49, "rev-vdW-DF2": -3.08, "RPBE": -2.26, "ωB97M-V": -3.52}, "agreement": "The 4 methods with dispersion agree on the sign, and span 0.49 eV, or 14% of r²SCAN+rVV10's value. RPBE, without dispersion, has the same sign as r²SCAN+rVV10."}], "states": {"about": "All of these are r²SCAN+rVV10's, unless a key names another method. An atom's number is its place in the cell, and a bonded neighbour is any atom within about 1.3 times the sum of the covalent radii. A slab's gap and edges are those of the whole thin slab at its k-points, surface states and underside included, so they aren't the material's own. The dipole is the whole cell's, and is positive where its positive end is on top. Numbers differ from state to state. Positions are those of the reacting atom, its ligands and their bonded neighbours, or of the atoms around a vacancy, with the vacuum along +z.", "each": [{"state": "the starting surface", "formula": "Ga₄₈O₇₂", "bonded_neighbours_Å": {"Ga104": "O111 1.73, O116 1.79, O98 1.83"}, "bonds_that_tie_it_to_the_surface_Å": {"Ga104": [1.73, 1.79, 1.83]}, "bader_charges_e": {"Ga104": 1.85}, "gap_eV": {"r²SCAN+rVV10": 1.92, "HSE06-D3(BJ)": 3.11}, "band_edges_from_the_vacuum_eV": {"r²SCAN+rVV10": {"highest_filled": -6.41, "lowest_empty": -4.48}, "HSE06-D3(BJ)": {"highest_filled": -7.19, "lowest_empty": -4.08}}, "dipole_e_Å": 0.0, "positions_Å": "O98 4.44 11.78 12.22; Ga104 4.29 10.41 13.43; O111 2.68 9.92 13.80; O116 5.84 9.57 13.76"}, {"state": "the surface with 1 CF₃COO on its Ga atom and 1 H on its O atoms", "formula": "Ga₄₈C₂HO₇₄F₃", "other_starts_relaxed_by_dft_lie_higher_by_eV": [0.08, 0.2, 0.21, 0.37], "bonded_neighbours_Å": {"Ga104": "O111 1.76, O116 1.85, O98 1.86, O128 1.92", "H121": "O118 1.05"}, "bonds_that_tie_it_to_the_surface_Å": {"Ga104": [1.76, 1.85, 1.86]}, "ligands'_bonds_to_metal_atoms_Å": ["CF₃COO: O122–Ga102 1.92, O128–Ga104 1.92"], "rise_from_its_starting_place_Å": 0.29, "bader_charges_e": {"Ga104": 1.96, "O122": -1.25, "O128": -1.24, "sum over the ligands": -0.7}, "gap_eV": {"r²SCAN+rVV10": 1.93, "HSE06-D3(BJ)": 3.12}, "band_edges_from_the_vacuum_eV": {"r²SCAN+rVV10": {"highest_filled": -6.4, "lowest_empty": -4.47}, "HSE06-D3(BJ)": {"highest_filled": -7.19, "lowest_empty": -4.07}}, "dipole_e_Å": 0.0, "positions_Å": "O98 4.43 11.83 12.25; Ga102 7.20 13.05 13.71; Ga104 4.35 10.70 13.72; O111 2.81 9.85 13.76; O116 5.85 9.61 13.71; O118 5.98 6.04 13.77; H121 7.00 5.94 13.95; O122 6.85 12.16 15.38; C123 5.75 11.91 15.92; C124 5.76 12.03 17.46; F125 6.70 11.23 17.97; F126 4.59 11.70 17.99; F127 6.04 13.29 17.80; O128 4.66 11.59 15.39"}, {"state": "CF₃COOH", "formula": "C₂HO₂F₃", "bonded_neighbours_Å": {"H1": "O2 0.97"}, "bader_charges_e": {"H1": 0.61, "O8": -1.18}}]}, "run_times": ["r²SCAN+rVV10 relaxation in our DFT code, with the learned potential PET-MAD choosing the steps, 6 runs (120 to 128 atoms): 51 to 100 s each on 16 vCPUs (AMD EPYC, Intel Xeon).", "r²SCAN+rVV10 single point in our DFT code, with a search for lower electronic states, 6 runs (120 to 128 atoms): 66 to 202 s each on 16 vCPUs (AMD EPYC, AMD EPYC 9755, Intel Xeon).", "search for low forms with the learned potential PET-MAD and D3(BJ), 4 runs (122 to 128 atoms): 1,080 to 3,500 s each on 16 vCPUs (AMD EPYC, Intel Xeon).", "search for low forms with the learned potential PET-MAD and D3(BJ) (120 atoms): 2,287 s on 32 vCPUs (AMD EPYC).", "rev-vdW-DF2 single point in our DFT code, with a search for lower electronic states, 2 runs (120 to 128 atoms): 42 to 52 s each on 16 vCPUs (AMD EPYC).", "RPBE single point in our DFT code, with a search for lower electronic states, 2 runs (120 to 128 atoms): 30 to 37 s each on 16 vCPUs (AMD EPYC).", "HSE06-D3(BJ) single point in our DFT code, with a search for lower electronic states (120 atoms): 12 s on one H200.", "ωB97M-V single point in our DFT code, with a search for lower electronic states (120 atoms): 27 s on one H200.", "HSE06-D3(BJ) single point in our DFT code, with a search for lower electronic states (128 atoms): 17 s on one H100.", "ωB97M-V single point in our DFT code, with a search for lower electronic states (128 atoms): 36 s on one H100.", "search for a molecule's low forms with the learned potential OrbMol-v2 (8 atoms): 22 s on 8 vCPUs (AMD EPYC).", "r²SCAN+rVV10 relaxation of a molecule in our DFT code, with the learned potential OrbMol-v2 choosing the steps (8 atoms): 20 s on 16 vCPUs (AMD EPYC).", "r²SCAN+rVV10 single point of a molecule in our DFT code, with a search for lower electronic states (8 atoms): 38 s on 8 vCPUs (AMD EPYC).", "rev-vdW-DF2 single point of a molecule in our DFT code, with a search for lower electronic states (8 atoms): 27 s on 8 vCPUs (AMD EPYC).", "RPBE single point of a molecule in our DFT code, with a search for lower electronic states (8 atoms): 14 s on 8 vCPUs (AMD EPYC).", "HSE06-D3(BJ) single point of a molecule in our DFT code, with a search for lower electronic states (8 atoms): 15 s on one H200.", "ωB97M-V single point of a molecule in our DFT code, with a search for lower electronic states (8 atoms): 19 s on one H200."]}